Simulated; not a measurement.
{"material": "amorphous Si₇₄B₁₄Al₁₂ oxide", "nominal_atomic_percent": {"Al": 4.18, "B": 4.88, "O": 65.16, "Si": 25.78}, "how_its_cells_were_made": "The learned potential PET-MAD-S 1.6 cooled 6 melts of about 100 atoms (starting temperature 4300 to 4500 K) at 120 K/ps, with its pressure corrected to DFT's, to 45% of their starting temperature, and then to 300 K in a few ps. VASP, in r²SCAN+rVV10 without spin, then relaxed each glass's atoms and volume at 0 K. Springs kept the hot anions from pairing. So fast a quench leaves more disorder than a real glass has, and the composition may really crystallise or unmix.", "cell": "Number 4 of 6. One cell's values scatter about the glass's.", "atoms_in_the_cell": {"Al": 4, "B": 4, "O": 64, "Si": 26}, "structure": {"method": "A learned potential's quench, last relaxed in r²SCAN+rVV10 by our DFT code.", "cubic_cell_side_angstrom": 11.008, "positions_angstrom": {"Al": [[6.53, 7.57, 0.63], [6.56, 5.0, 1.52], [8.89, 10.6, 7.36], [10.78, 8.78, 4.4]], "B": [[7.79, 2.52, 1.78], [1.66, 10.7, 5.4], [0.76, 9.16, 10.98], [4.83, 9.59, 1.94]], "O": [[2.23, 0.3, 6.52], [3.33, 6.91, 3.42], [7.94, 9.96, 5.82], [10.95, 1.6, 4.42], [4.58, 2.01, 10.94], [7.62, 5.99, 0.41], [0.86, 7.65, 3.69], [7.41, 3.73, 2.27], [4.9, 10.92, 1.7], [4.92, 3.8, 8.75], [3.63, 8.45, 9.47], [9.61, 6.15, 9.6], [0.65, 1.23, 2.04], [6.04, 10.98, 10.34], [2.14, 6.89, 5.95], [2.2, 2.7, 3.55], [5.36, 6.91, 4.87], [4.86, 7.15, 7.55], [7.32, 5.03, 8.86], [7.61, 8.06, 3.96], [0.3, 5.11, 6.71], [7.54, 0.28, 8.13], [5.79, 6.55, 2.17], [3.03, 4.15, 10.36], [2.05, 9.12, 0.48], [0.03, 2.81, 0.09], [0.12, 10.34, 10.88], [0.7, 9.8, 5.46], [0.96, 2.56, 6.79], [9.09, 2.08, 1.78], [7.28, 7.46, 6.53], [7.23, 10.51, 3.35], [7.53, 8.74, 1.41], [1.13, 6.69, 8.5], [0.16, 8.02, 10.54], [2.12, 0.14, 4.14], [3.13, 6.64, 0.29], [9.62, 3.3, 5.98], [6.0, 0.82, 5.46], [9.86, 9.87, 8.58], [1.57, 5.15, 4.2], [9.54, 1.23, 9.78], [5.74, 9.44, 8.22], [9.87, 0.77, 6.64], [6.02, 5.1, 6.61], [6.03, 7.49, 9.99], [9.66, 9.41, 3.15], [8.7, 3.75, 10.52], [0.81, 5.49, 10.8], [0.86, 0.64, 8.79], [5.47, 4.44, 0.31], [4.39, 2.83, 6.38], [5.09, 0.92, 7.99], [4.96, 8.95, 3.14], [6.85, 1.65, 1.26], [2.41, 4.65, 1.79], [2.81, 2.24, 8.38], [10.35, 3.51, 8.58], [8.34, 1.43, 4.65], [6.82, 2.76, 7.26], [0.03, 3.76, 2.52], [9.71, 8.04, 5.62], [2.82, 4.84, 7.44], [4.65, 8.69, 0.86]], "Si": [[1.67, 1.34, 7.61], [6.4, 4.2, 7.86], [1.54, 4.08, 3.02], [3.57, 3.45, 7.65], [9.91, 2.79, 9.95], [2.31, 5.25, 0.31], [5.61, 1.77, 6.72], [1.97, 6.71, 4.31], [0.16, 6.6, 9.8], [4.88, 7.32, 3.39], [10.79, 3.63, 7.03], [8.1, 9.19, 2.85], [10.66, 2.45, 1.62], [3.3, 8.22, 0.02], [1.62, 5.93, 7.14], [5.09, 8.11, 8.84], [1.28, 1.36, 3.54], [8.34, 5.28, 10.1], [5.85, 6.69, 6.37], [10.57, 10.98, 9.49], [8.17, 8.27, 5.47], [4.51, 3.54, 10.47], [6.13, 10.91, 8.72], [7.33, 0.19, 4.78], [9.72, 1.77, 5.41], [5.61, 0.9, 0.58]]}}, "density": {"method": "The volume that VASP's r²SCAN+rVV10 gave after the learned potential's quench.", "known_error": "It was 4% from the measured density (root mean square) in 45 oxide glasses and dense films.", "g_per_cm3": 2.37}, "thermal_conductivity": {"method": "Calculated by the harmonic theory of Allen and Feldman, in r²SCAN+rVV10 without spin, by our plane-wave PAW DFT code. That relaxed the cell's atoms again at its volume, to 0.003 eV/Å, and found its force constants by perturbation theory, at 500 eV and Γ. They were interpolated to 4×4×4 wavevectors, with the long-ranged forces of the Born charges. A mode's diffusivity sums its couplings to the others by the heat flux, and we gave that sum's delta function a Gaussian's standard deviation of 1.6 meV, which is four spacings of the lower half of the modes. The modes have Bose–Einstein statistics, and the structure is frozen at every temperature. Anharmonicity, the long free paths of sound waves, any electrons' heat and a film's interfaces are left out.", "known_error": "It usually reads low, and it failed its check on films. For about 55 bulk oxide glasses at room temperature, it gave a median 0.8 of the measured value, and 0.65 to 1.1 for eight in ten. About a quarter of those were measured as diffusivities, which we multiplied by our own heat capacities. For 19 oxide and nitride films the median was 0.8 too, but that range was 0.5 to 1.6, and it predicted the changes between one laboratory's films no better than assuming none. In–Zn and In–Ga–Zn oxides read 0.45 to 0.75, and no oxide of Hf or Zr could be checked. Other temperatures are nearly unchecked, and the cold values can be much lower still, as Si₃N₄'s was at 100 K.", "at_300_k_w_per_m_k": 0.833, "along_x_y_and_z_at_300_k_w_per_m_k": [0.8, 0.878, 0.822], "by_temperature_w_per_m_k": {"100 K": 0.404, "150 K": 0.567, "200 K": 0.683, "250 K": 0.768, "300 K": 0.833, "400 K": 0.924, "500 K": 0.982, "600 K": 1.02}}, "dielectric_response": {"method": "Perturbation theory in r²SCAN+rVV10 by our DFT code, on a shifted 2×2×2 mesh, with the ions' part from the harmonic modes at Γ. One soft mode can dominate that part in a cell.", "known_error": "These weren't themselves checked against measurements. In 356 oxide cells both constants were a median 2% above those of a method in VASP, whose static constant erred by about 25% against measured oxides. That one was 1.6 to 1.8 times too high for five of nine films with much La or Zr, and only 0.4 to 0.6 of the four highest measured constants, those of Nb₂O₅, SrTa₂O₆, LaLuO₃ and a bismuth borate.", "electronic_dielectric_constant": 2.26, "static_dielectric_constant": 4.33, "mean_born_charges_e": {"Al": 2.68, "B": 2.31, "O": -1.61, "Si": 3.19}}, "run_times": ["r²SCAN+rVV10 relaxation, perturbation theory with a field and Allen–Feldman sums in our DFT code (98 atoms): 371 s on 16 vCPUs (AMD EPYC)."]}